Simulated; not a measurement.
{"formula": "Cr2Mn3C2", "space_group": "C2/c", "property": "Bader charges", "method": {"name": "r²SCAN, with Bader's analysis of the density", "program": "our DFT code", "known_error": "In our tests on over 100 crystals, our DFT code's and VASP's mean charges of an element differed by 0.01 e in the median, and by about 0.3 e at most, in perchlorates, where our DFT code's match a calculation with all the electrons."}, "notes": ["Sites are numbered by element in the order of the structure's list, and are given only where an element's atoms differ by 0.05 e or more.", "A Bader charge is not an oxidation state: in a salt it's usually smaller, and in an alloy it also counts how the atoms share the space.", "Our own script averages the atoms' charges, and gives any maximum of the density on a bond between two like atoms of a non-metal or metalloid to those atoms.", "Electrons between the atoms, as in an electride, count as an atom's unless the density has a maximum there.", "The remaining notes are on the crystal's structure and ground state.", "r²SCAN puts the magnetic metals Cr, Fe and Co too low in energy beside many of their compounds, so one that has been made can seem unstable, most of all where that element is among its competing phases.", "r²SCAN can give a metal moments that are too large, or that the real one lacks, and can choose the wrong order."], "values": {"mean_charges_e": {"Cr": 0.72, "Mn": 0.56, "C": -1.57}, "charges_of_unlike_sites_e": {"Mn1": 0.61, "Mn2": 0.54}, "mean_basin_volumes_Å3": {"Cr": 10.5, "Mn": 10.2, "C": 10.0}}, "structure": {"cell": {"a": 11.743, "b": 4.753, "c": 5.171, "beta": 97.48}, "sites": [["Cr", "8f", 0.1007, 0.0875, 0.4239], ["Mn", "4e", 0, 0.5899, 0.25], ["Mn", "8f", 0.2104, 0.4099, 0.8072], ["C", "8f", 0.1069, 0.3052, 0.0897]], "relaxed_in": "r²SCAN", "starting_structure": "a calculated one, made by putting other elements into a structure from the Materials Project or the Crystallography Open Database and relaxing it with the learned potential PET-OMat"}, "ground_state": {"method": "r²SCAN", "program": "our DFT code", "energy_above_hull_meV_per_atom": 98, "magnetic_order": "ferrimagnetic"}, "run_times": {"this_property": ["Our DFT code, r²SCAN single point with Bader charges (14 atoms, 720 k-points, spin-polarised): 86 s on 16 vCPUs (AMD EPYC)."]}}